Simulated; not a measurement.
{"guest": "Zr", "face": "Ru(0001)", "about": "Zr in place of Ru, from the face inwards. That bears on whether it gathers at the face of a growing film of Ru, or is buried in it. The face was cut from the crystal with a = 2.71, c = 4.28 Å.", "method": "Plane-wave PAW DFT in VASP 6.6.1, with its usual datasets at 450 eV. rev-vdW-DF2 made the structures, from the proposals of the learned potential PET-MAD. RPBE, BEEF-vdW and r²SCAN+rVV10 are single points on those, with all lengths scaled to each one's own lattice. The face is an ideal one, in a small cell with no other defect, and energies are electronic unless they say otherwise. The slab is Ru54, 10.6 Å thick with its lowest 18 atoms held, in a cell of 0.57 nm² by 24.2 Å. Its k-mesh is 3×3 for structures and 4×4 shifted for energies, which are extrapolated from a Gaussian smearing of 0.2 eV, and have a dipole correction. The slab's runs have no spin, and each state was tested for a magnet from one start in rev-vdW-DF2. Against rev-vdW-DF2's, lengths are +0.9% in RPBE, +0.8% in BEEF-vdW, -0.3% in r²SCAN+rVV10. The guest is counted from solid Zr, and the atom that it replaces from solid Ru.", "search": "One Ru atom was replaced in each of 3 of its planes. At each site, PET-MAD relaxed 32 starts up to 1.5 Å off the site, and DFT the lowest one or two that stayed within 2.4 Å of it and left the other atoms on theirs. Any structure in which whole planes of the film had slid was set aside, even if lower, since these values are for the unfaulted film. The guest may be lower between the atoms, on top of the face, or where a neighbour has filled the site, none of which is sought here, and nor is any barrier.", "known_errors": ["Our check against measurements, mostly quoted ones, had only lone atoms in pure metals, with no halogen and only two on a lattice site. It added the interstitials' zero-point energies. For the deepest H's energy against the enthalpy of solution in the bulk, in 14 cases (H), rev-vdW-DF2 was off by a mean 0.11 eV (24% of their mean size), and by 21% in the changes between them, which met our mark. The first figure is 42% in RPBE, 52% in BEEF-vdW and 23% in r²SCAN+rVV10. For the face's state against the deepest, beside the enthalpy of segregation, in 15 cases (C, S, Si and H), rev-vdW-DF2 was off by a mean 0.29 eV (23% of their mean size), and by 56% in the changes between them, which missed our mark. The first figure is 25% in RPBE, 25% in BEEF-vdW and 30% in r²SCAN+rVV10. Those on a lattice site were off by 0.70 eV (50%) and 0.75 eV (79%), against measurements that we had marked beforehand as weak.", "In random samples, the differences between a case's states and tops moved by a mean 0.01 eV (1% of their mean size) and at most 0.10 eV, in 174 cases, with two more k-points each way in rev-vdW-DF2. Lone atoms' formation energies then moved by a mean 0.01 eV (1% of their mean size) and at most 0.14 eV, in 171 cases. The Bader charges' grid wasn't tested.", "Our DFT code, a second code with its own datasets, differed on the energies between states and tops by a mean 0.02 eV (1% of their mean size) and at most 0.14 eV, in 122 cases, and in r²SCAN+rVV10 by a mean 0.02 eV (1% of their mean size) and at most 0.15 eV, in 122 cases. It didn't repeat the formation energies.", "On lattice sites, a larger slab moved those differences in rev-vdW-DF2 by a mean 0.11 eV (13% of their mean size) and at most 0.53 eV, in 18 cases, and the formation energies by a mean 0.09 eV (5% of their mean size) and at most 0.59 eV, in 20 cases.", "Between the atoms, a larger slab moved those differences in rev-vdW-DF2 by a mean 0.08 eV (4% of their mean size) and at most 0.37 eV, in 9 cases, and the formation energies by a mean 0.05 eV (4% of their mean size) and at most 0.20 eV, in 9 cases.", "With three times the starts, on the same potential, 1 of 119 states and 1 of 15 tops were new or over 0.05 eV lower."], "sites": [{"site_under_the_outermost_atoms_Å": 0.0, "the_guest_lies": "in the site", "formation_energy_eV": {"rev-vdW-DF2": -1.61, "RPBE": -1.43, "BEEF-vdW": -1.48, "r²SCAN+rVV10": -1.71, "range": "0.28 eV, 18% of their mean size", "signs": "agree"}, "energy_over_that_at_4.2_Å_eV": {"rev-vdW-DF2": -1.37, "RPBE": -1.21, "BEEF-vdW": -1.15, "r²SCAN+rVV10": -1.45, "range": "0.30 eV, 23% of their mean size", "signs": "agree"}, "in_rev-vdW-DF2": {"move_off_the_site_Å": 0.41, "height_over_the_clean_face's_outermost_atoms_Å": 0.41, "nearest_neighbours_Å": {"Ru": [2.79, 2.79, 2.79, 2.79, 2.8, 2.8, 2.9, 2.9, 2.9]}, "bader_charge_e": 1.36, "largest_move_of_a_film_atom_Å": 0.06, "it_and_its_neighbours_Å": "Zr 0.00 0.00 0.41; Ru 1.39 -2.39 0.00; Ru 2.76 0.00 0.00; Ru 1.38 2.40 0.00; Ru -1.39 -2.39 0.00; Ru -2.77 0.00 0.00; Ru -1.38 2.40 0.00; Ru 1.34 0.77 -2.05; Ru 0.00 -1.55 -2.05; Ru -1.34 0.77 -2.05"}}, {"site_under_the_outermost_atoms_Å": 2.1, "the_guest_lies": "in the site", "formation_energy_eV": {"rev-vdW-DF2": -0.69, "RPBE": -0.68, "BEEF-vdW": -0.8, "r²SCAN+rVV10": -0.77, "range": "0.12 eV, 16% of their mean size", "signs": "agree"}, "energy_over_that_at_4.2_Å_eV": {"rev-vdW-DF2": -0.45, "RPBE": -0.45, "BEEF-vdW": -0.47, "r²SCAN+rVV10": -0.52, "range": "0.07 eV, 15% of their mean size", "signs": "agree"}, "in_rev-vdW-DF2": {"move_off_the_site_Å": 0.07, "height_over_the_clean_face's_outermost_atoms_Å": -1.99, "nearest_neighbours_Å": {"Ru": [2.64, 2.64, 2.64, 2.74, 2.74, 2.74, 2.74, 2.74, 2.74, 2.75, 2.75, 2.75]}, "bader_charge_e": 1.43, "largest_move_of_a_film_atom_Å": 0.12, "it_and_its_neighbours_Å": "Zr 0.00 0.00 -1.99; Ru -1.40 -0.81 0.11; Ru 1.40 -0.81 0.11; Ru 0.00 1.61 0.11; Ru -2.74 0.00 -2.02; Ru 1.37 -2.38 -2.02; Ru -1.37 -2.38 -2.02; Ru 1.37 2.37 -2.02; Ru 2.74 0.00 -2.02; Ru -1.37 2.37 -2.02; Ru -1.38 -0.80 -4.23; Ru 1.38 -0.80 -4.23; Ru 0.00 1.59 -4.23"}}, {"site_under_the_outermost_atoms_Å": 4.2, "the_guest_lies": "in the site", "formation_energy_eV": {"rev-vdW-DF2": -0.24, "RPBE": -0.22, "BEEF-vdW": -0.33, "r²SCAN+rVV10": -0.25, "range": "0.11 eV, 42% of their mean size", "signs": "agree"}, "in_rev-vdW-DF2": {"move_off_the_site_Å": 0.02, "height_over_the_clean_face's_outermost_atoms_Å": -4.17, "nearest_neighbours_Å": {"Ru": [2.72, 2.72, 2.73, 2.73, 2.73, 2.73, 2.75, 2.75, 2.75, 2.75, 2.75, 2.75]}, "bader_charge_e": 1.4, "largest_move_of_a_film_atom_Å": 0.11, "it_and_its_neighbours_Å": "Zr 0.00 0.00 -4.17; Ru 0.00 -1.58 -1.95; Ru -1.37 0.79 -1.95; Ru 1.37 0.79 -1.95; Ru -1.38 0.79 -6.39; Ru 1.38 0.79 -6.39; Ru 0.00 -1.59 -6.39; Ru -2.75 0.00 -4.15; Ru -1.38 2.39 -4.15; Ru 2.75 0.00 -4.15; Ru 1.38 2.39 -4.15; Ru -1.38 -2.38 -4.15; Ru 1.38 -2.38 -4.15"}}], "run_times": ["rev-vdW-DF2 single points on a crystal at several volumes in VASP, 2 runs (2 atoms): 289 to 370 s each on 16 vCPUs (AMD EPYC, Intel Xeon).", "RPBE single points on a crystal at several volumes in VASP, 2 runs (2 atoms): 45 to 52 s each on 16 vCPUs (AMD EPYC, Intel Xeon).", "BEEF-vdW single points on a crystal at several volumes in VASP, 2 runs (2 atoms): 356 to 384 s each on 16 vCPUs (AMD EPYC, Intel Xeon).", "r²SCAN+rVV10 single points on a crystal at several volumes in VASP, 2 runs (2 atoms): 132 to 272 s each on 16 vCPUs (AMD EPYC).", "a search with the learned potential PET-MAD, 4 runs (54 atoms): 34 to 75 s each on 16 vCPUs (AMD EPYC, Intel Xeon).", "rev-vdW-DF2 relaxation of a slab in VASP, with the learned potential PET-MAD choosing the steps, 5 runs (54 atoms): 1,030 to 1,176 s each on 16 vCPUs (AMD EPYC, Intel Xeon).", "rev-vdW-DF2 single point on a slab in VASP, with Bader's charges by critic2, 4 runs (54 atoms): 608 to 1,039 s each on 16 vCPUs (AMD EPYC, Intel Xeon).", "RPBE, BEEF-vdW and r²SCAN+rVV10 single points on a slab in VASP, 4 runs (54 atoms): 3,623 to 5,566 s each on 16 vCPUs (AMD EPYC, Intel Xeon).", "rev-vdW-DF2 test for spin in VASP, 4 runs (54 atoms): 2,065 to 2,623 s each on 16 vCPUs (AMD EPYC, Intel Xeon)."]}